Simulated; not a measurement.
{"series": "On fluorides and fluorinated surfaces, a metal atom takes 2 acnac in exchange for the surface's halide", "what_changes": "the surface", "about": "These values are gathered from the members' own records, and the series may have further members that aren't given here. A pair of members is compared in the methods that have both. The methods disagree on it if two put it in opposite orders, each by more than any stated margin, and it's otherwise too close to tell if one is within that margin. Signs are counted likewise. A percentage is null where the mean size is within the margin. Agreement between methods doesn't show that they're right.", "quantities": [{"quantity": "the energy to take up the last ligand from its acid, in eV", "methods_and_checks": ["A model of a step in thermal atomic layer etching. Materials and reagents are varied systematically, so this pair needn't be a known or workable etch. Each value is the energy of its equation's right side less the left, so a large positive one is a very unfavourable step. What isn't in square brackets is a gas. Each gas is the one written molecule, though some would condense or form dimers, as those of Al and Ga do strongly. Plane-wave PAW DFT, with no zero-point terms. Learned potentials proposed the structures, r²SCAN+rVV10 converged them, and any other method is a single point on those. RPBE has no dispersion term, so can put a state that dispersion binds, as it does a large adsorbed molecule, far too high. This sort missed our check against the temperatures at which chlorosilanes and TiCl₄ begin to etch fluoride powders, which tests only an order. Over 17 cases, the energy of an atom's whole removal from one flat face in r²SCAN+rVV10 put 28 of 38 like pairs (74%) in the measured order, where the mark was 75% and chance gives 50%. Those cases rest on seven slabs, and no other ligand or sort of surface was tested. With two or more ligands on the atom, one search alone can miss a far lower form. "], "members": [{"member": "GaF₃(01-12) at its fivefold site", "note": "[Ga with 1 acnac] + Hacnac → [Ga with 2 acnac] + HF. With 1 acnac, 1 of the surface's own F has gone to a new site, and that state's energy includes this, on which the methods can differ much. acnac is 4-iminopent-2-en-2-olate. By a learned potential, the surface with 2 acnac on its Ga atom and 2 F fewer is metastable by about 1.2 eV.", "r²SCAN+rVV10": 0.02, "HSE06-D3(BJ)": 0.14, "rev-vdW-DF2": 0.16, "ωB97M-V": -0.11}, {"member": "HfF₄(100)", "note": "[Hf with 1 acnac] + Hacnac → [Hf with 2 acnac] + HF. acnac is 4-iminopent-2-en-2-olate. By a learned potential, the surface with 2 acnac on its Hf atom and 2 F fewer is metastable by about 0.4 eV. Its own record lists a doubt.", "r²SCAN+rVV10": 0.13, "HSE06-D3(BJ)": 0.17, "rev-vdW-DF2": 0.36, "RPBE": 1.73, "ωB97M-V": -0.02}, {"member": "InF₃(01-12)", "note": "[In with 1 acnac] + Hacnac → [In with 2 acnac] + HF. With 2 acnac, 1 of the surface's own F has gone to a new site, and that state's energy includes this, on which the methods can differ much. acnac is 4-iminopent-2-en-2-olate. By a learned potential, the surface with 2 acnac on its In atom and 2 F fewer is metastable by about 0.2 eV. Its own record lists a doubt.", "r²SCAN+rVV10": -0.09, "HSE06-D3(BJ)": -0.16, "rev-vdW-DF2": -0.07, "RPBE": 1.04, "ωB97M-V": -0.16}, {"member": "LaF₃(0001)", "note": "[La with 1 acnac] + Hacnac → [La with 2 acnac] + HF. With 2 acnac, a ligand is mainly bonded to a neighbouring La atom. acnac is 4-iminopent-2-en-2-olate.", "HSE06-D3(BJ)": 0.1, "rev-vdW-DF2": 0.36, "RPBE": 1.38, "ωB97M-V": 0.12}, {"member": "MgF₂(110)", "note": "No reliable value was found."}, {"member": "ScF₃(100) at its fivefold site", "note": "[Sc with 1 acnac] + Hacnac → [Sc with 2 acnac] + HF. acnac is 4-iminopent-2-en-2-olate. By a learned potential, the surface with 2 acnac on its Sc atom and 2 F fewer is metastable by about 0.8 eV. Its own record lists a doubt.", "r²SCAN+rVV10": 0.53, "HSE06-D3(BJ)": 0.65, "rev-vdW-DF2": 0.78, "RPBE": 2.1, "ωB97M-V": 0.45}, {"member": "SnF₄(001)", "note": "[Sn with 1 acnac] + Hacnac → [Sn with 2 acnac] + HF. With 2 acnac, the Sn atom has moved 2.9 Å from its site, and is already partly removed. acnac is 4-iminopent-2-en-2-olate.", "r²SCAN+rVV10": -0.17, "HSE06-D3(BJ)": -0.41, "rev-vdW-DF2": -0.36, "RPBE": -0.22, "ωB97M-V": -0.28}, {"member": "SrF₂(111)", "note": "[Sr with 1 acnac] + Hacnac → [Sr with 2 acnac] + HF. acnac is 4-iminopent-2-en-2-olate.", "r²SCAN+rVV10": 0.8, "HSE06-D3(BJ)": 0.7, "rev-vdW-DF2": 0.92, "RPBE": 1.9, "ωB97M-V": 0.69}, {"member": "ZnF₂(110)", "note": "No reliable value was found."}, {"member": "fluorinated monoclinic HfO₂(-111), with 18.3 F per nm²", "note": "[Hf with 1 acnac] + Hacnac → [Hf with 2 acnac] + HF. It starts from a rebuilt surface, 1.19 eV below the prepared one in r²SCAN+rVV10, in which the Hf atom has already come out onto the surface, 6.3 Å from its site, and has 6 F as neighbours. An O and an F have also traded sites 8 Å from that atom, which gives 0.2 eV of that gain. With 1 acnac, 1 of the surface's own O has changed site. That state's energy includes this, on which the methods can differ much. With 2 acnac, 1 of the surface's own O has changed site. That state's energy includes this, on which the methods can differ much. acnac is 4-iminopent-2-en-2-olate. The whole face can rebuild to a lower form. Its own record lists a doubt.", "r²SCAN+rVV10": -0.53, "HSE06-D3(BJ)": -0.66, "rev-vdW-DF2": -0.4, "RPBE": 0.46, "ωB97M-V": -0.63}, {"member": "fluorinated monoclinic ZrO₂(-111), with 18.0 F per nm²", "note": "[Zr with 1 acnac] + Hacnac → [Zr with 2 acnac] + HF. It starts from a rebuilt surface, 0.85 eV below the prepared one in r²SCAN+rVV10, in which the Zr atom has already come out onto the surface, 6.4 Å from its site, and has 6 F as neighbours. An O and an F have also traded sites 8 Å from that atom, which gives 0.2 eV of that gain. With 1 acnac, 1 of the surface's own O has changed site. That state's energy includes this, on which the methods can differ much. With 2 acnac, 1 of the surface's own O has changed site. That state's energy includes this, on which the methods can differ much. acnac is 4-iminopent-2-en-2-olate. The whole face can rebuild to a lower form. Its own record lists a doubt.", "r²SCAN+rVV10": -0.47, "HSE06-D3(BJ)": -0.6, "rev-vdW-DF2": -0.35, "RPBE": 0.5, "ωB97M-V": -0.55}, {"member": "fluorinated rutile SnO₂(110), with 9.3 F per nm²", "note": "[Sn with 1 acnac] + Hacnac → [Sn with 2 acnac] + HF. With 2 acnac, 2 of the surface's own O have changed site. That state's energy includes this, on which the methods can differ much. With 2 acnac, the Sn atom has moved 2.2 Å from its site, and is already partly removed. acnac is 4-iminopent-2-en-2-olate. By a learned potential, the surface with 1 acnac on its Sn atom and 1 F fewer is metastable by about 0.3 eV. Its own record lists a doubt.", "r²SCAN+rVV10": -0.08, "HSE06-D3(BJ)": -0.22, "rev-vdW-DF2": -0.25, "RPBE": 0.2}, {"member": "fluorinated wurtzite ZnO(10-10), with 11.9 F per nm²", "note": "[Zn with 1 acnac] + Hacnac → [Zn with 2 acnac] + HF. With 1 acnac, 1 of the surface's own O has changed site. That state's energy includes this, on which the methods can differ much. With 1 acnac, the Zn atom has moved 4.7 Å from its site, and is already partly removed. With 2 acnac, 1 of the surface's own O has changed site. That state's energy includes this, on which the methods can differ much. With 2 acnac, the Zn atom has moved 4.6 Å from its site, and is already partly removed. acnac is 4-iminopent-2-en-2-olate. The whole face can rebuild to a lower form.", "r²SCAN+rVV10": -0.56, "HSE06-D3(BJ)": -0.61, "rev-vdW-DF2": -0.46, "ωB97M-V": -0.67}, {"member": "fluorinated α-Al₂O₃(0001), with 10.2 F per nm²", "note": "[Al with 1 acnac] + Hacnac → [Al with 2 acnac] + HF. It starts from a rebuilt surface, 0.97 eV below the prepared one in r²SCAN+rVV10, in which the Al atom has moved 5.5 Å and has 3 F and 3 O as neighbours. With 2 acnac, 1 of the surface's own F has gone to a new site, and that state's energy includes this, on which the methods can differ much. acnac is 4-iminopent-2-en-2-olate. Its own record lists a doubt.", "r²SCAN+rVV10": -0.47, "HSE06-D3(BJ)": -0.59, "rev-vdW-DF2": -0.39, "RPBE": 0.55, "ωB97M-V": -0.6}, {"member": "fluorinated α-Al₂O₃(0001), with 15.3 F per nm²", "note": "[Al with 1 acnac] + Hacnac → [Al with 2 acnac] + HF. With 1 acnac, 1 of the surface's own O has changed site. That state's energy includes this, on which the methods can differ much. With 1 acnac, the Al atom has moved 2.5 Å from its site, and is already partly removed. With 2 acnac, the Al atom has moved 3.0 Å from its site, and is already partly removed. acnac is 4-iminopent-2-en-2-olate. Its own record lists a doubt.", "r²SCAN+rVV10": 0.21, "HSE06-D3(BJ)": -0.07, "rev-vdW-DF2": 0.11, "RPBE": 0.92, "ωB97M-V": 0.04}, {"member": "fluorinated β-Ga₂O₃(010), with 11.6 F per nm²", "note": "[Ga with 1 acnac] + Hacnac → [Ga with 2 acnac] + HF. acnac is 4-iminopent-2-en-2-olate. By a learned potential, the surface with 2 acnac on its Ga atom and 2 F fewer is metastable by about 0.9 eV. The whole face can rebuild to a lower form.", "r²SCAN+rVV10": -0.34, "HSE06-D3(BJ)": -0.38, "rev-vdW-DF2": -0.21, "RPBE": 0.92, "ωB97M-V": -0.48}, {"member": "α-AlF₃(01-12) at its fivefold site", "note": "[Al with 1 acnac] + Hacnac → [Al with 2 acnac] + HF. acnac is 4-iminopent-2-en-2-olate. By a learned potential, the surface with 2 acnac on its Al atom and 2 F fewer is metastable by about 1.3 eV.", "r²SCAN+rVV10": 0.44, "HSE06-D3(BJ)": 0.52, "rev-vdW-DF2": 0.51, "RPBE": 1.84, "ωB97M-V": 0.28}, {"member": "α-AlF₃(01-12) at its sixfold site", "note": "[Al with 1 acnac] + Hacnac → [Al with 2 acnac] + HF. acnac is 4-iminopent-2-en-2-olate. By a learned potential, the surface with 2 acnac on its Al atom and 2 F fewer is metastable by about 0.7 eV.", "r²SCAN+rVV10": -0.05, "HSE06-D3(BJ)": 0.0, "rev-vdW-DF2": 0.03, "RPBE": 1.28, "ωB97M-V": -0.18}, {"member": "α-AlF₃(01-12) with one added AlF₃ unit", "note": "[Al with 1 acnac] + Hacnac → [Al with 2 acnac] + HF. acnac is 4-iminopent-2-en-2-olate.", "r²SCAN+rVV10": -0.62, "HSE06-D3(BJ)": -0.71, "rev-vdW-DF2": -0.62, "ωB97M-V": -0.54}, {"member": "β-ZrF₄(100)", "note": "[Zr with 1 acnac] + Hacnac → [Zr with 2 acnac] + HF. acnac is 4-iminopent-2-en-2-olate. By a learned potential, the surface with 2 acnac on its Zr atom and 2 F fewer is metastable by about 0.3 eV. Its own record lists a doubt.", "r²SCAN+rVV10": 0.16, "HSE06-D3(BJ)": 0.12, "rev-vdW-DF2": 0.32, "RPBE": 1.56, "ωB97M-V": 0.04}, {"member": "β-ZrF₄(100) with one added ZrF₄ unit", "note": "[Zr with 1 acnac] + Hacnac → [Zr with 2 acnac] + HF. It starts from a rebuilt surface, 0.06 eV below the prepared one in r²SCAN+rVV10, in which the Zr atom has 6 F as neighbours. HSE06-D3(BJ), rev-vdW-DF2 and above all RPBE put the prepared surface below the rebuilt one, which shifts their values wherever only one side is rebuilt. With 2 acnac, 1 of the surface's own F has gone to a new site, and that state's energy includes this, on which the methods can differ much. acnac is 4-iminopent-2-en-2-olate.", "r²SCAN+rVV10": -0.41, "HSE06-D3(BJ)": -0.38, "RPBE": 0.74, "ωB97M-V": -0.49}]}, {"quantity": "the energy for the atom to leave with its ligands, in eV", "methods_and_checks": ["A model of a step in thermal atomic layer etching. Materials and reagents are varied systematically, so this pair needn't be a known or workable etch. Each value is the energy of its equation's right side less the left, so a large positive one is a very unfavourable step. What isn't in square brackets is a gas. Each gas is the one written molecule, though some would condense or form dimers, as those of Al and Ga do strongly. Plane-wave PAW DFT, with no zero-point terms. Learned potentials proposed the structures, r²SCAN+rVV10 converged them, and any other method is a single point on those. RPBE has no dispersion term, so can put a state that dispersion binds, as it does a large adsorbed molecule, far too high. This sort missed our check against the temperatures at which chlorosilanes and TiCl₄ begin to etch fluoride powders, which tests only an order. Over 17 cases, the energy of an atom's whole removal from one flat face in r²SCAN+rVV10 put 28 of 38 like pairs (74%) in the measured order, where the mark was 75% and chance gives 50%. Those cases rest on seven slabs, and no other ligand or sort of surface was tested. With two or more ligands on the atom, one search alone can miss a far lower form. "], "members": [{"member": "GaF₃(01-12) at its fivefold site", "note": "[Ga with 2 acnac] → [vacancy] + GaF(acnac)₂. By a learned potential, the surface with 2 acnac on its Ga atom and 2 F fewer is metastable by about 1.2 eV. In r²SCAN+rVV10 the vacancy can heal by 1.1 eV.", "r²SCAN+rVV10": 4.94, "HSE06-D3(BJ)": 4.21, "rev-vdW-DF2": 3.82, "RPBE": 0.33, "ωB97M-V": 4.91}, {"member": "HfF₄(100)", "note": "[Hf with 2 acnac] → [vacancy] + HfF₂(acnac)₂. By a learned potential, the surface with 2 acnac on its Hf atom and 2 F fewer is metastable by about 0.4 eV. Its own record lists a doubt.", "r²SCAN+rVV10": 4.43, "HSE06-D3(BJ)": 3.97, "rev-vdW-DF2": 3.21, "RPBE": -0.48, "ωB97M-V": 4.58}, {"member": "InF₃(01-12)", "note": "[In with 2 acnac] → [vacancy] + InF(acnac)₂. With 2 acnac, 1 of the surface's own F has gone to a new site, and that state's energy includes this, on which the methods can differ much. By a learned potential, the surface with 2 acnac on its In atom and 2 F fewer is metastable by about 0.2 eV. Its own record lists a doubt.", "r²SCAN+rVV10": 4.11, "HSE06-D3(BJ)": 3.75, "rev-vdW-DF2": 3.29, "RPBE": 0.54, "ωB97M-V": 4.01}, {"member": "LaF₃(0001)", "note": "[La with 2 acnac] → [vacancy] + LaF(acnac)₂. With 2 acnac, a ligand is mainly bonded to a neighbouring La atom.", "r²SCAN+rVV10": 5.94, "HSE06-D3(BJ)": 5.71, "rev-vdW-DF2": 4.92, "RPBE": 1.13, "ωB97M-V": 6.24}, {"member": "MgF₂(110)", "note": "No reliable value was found."}, {"member": "ScF₃(100) at its fivefold site", "note": "[Sc with 2 acnac] → [vacancy] + ScF(acnac)₂. By a learned potential, the surface with 2 acnac on its Sc atom and 2 F fewer is metastable by about 0.8 eV. In r²SCAN+rVV10 the vacancy can heal by 0.5 eV. Its own record lists a doubt.", "r²SCAN+rVV10": 4.34, "HSE06-D3(BJ)": 4.59, "rev-vdW-DF2": 3.82, "RPBE": 1.91, "ωB97M-V": 4.48}, {"member": "SnF₄(001)", "note": "[Sn with 2 acnac] → [vacancy] + SnF₂(acnac)₂. With 2 acnac, the Sn atom has moved 2.9 Å from its site, and is already partly removed.", "r²SCAN+rVV10": 4.43, "HSE06-D3(BJ)": 4.16, "rev-vdW-DF2": 3.58, "RPBE": 1.44, "ωB97M-V": 4.33}, {"member": "SrF₂(111)", "note": "[Sr with 2 acnac] → [vacancy] + Sr(acnac)₂.", "r²SCAN+rVV10": 5.02, "HSE06-D3(BJ)": 5.05, "rev-vdW-DF2": 4.39, "RPBE": 1.87, "ωB97M-V": 5.15}, {"member": "ZnF₂(110)", "note": "No reliable value was found."}, {"member": "fluorinated monoclinic HfO₂(-111), with 18.3 F per nm²", "note": "[Hf with 2 acnac] → [vacancy] + HfF₂(acnac)₂. It starts from a rebuilt surface, 1.19 eV below the prepared one in r²SCAN+rVV10, in which the Hf atom has already come out onto the surface, 6.3 Å from its site, and has 6 F as neighbours. An O and an F have also traded sites 8 Å from that atom, which gives 0.2 eV of that gain. With 2 acnac, 1 of the surface's own O has changed site. That state's energy includes this, on which the methods can differ much. The whole face can rebuild to a lower form. Its own record lists a doubt.", "r²SCAN+rVV10": 4.12, "HSE06-D3(BJ)": 4.08, "rev-vdW-DF2": 3.24, "RPBE": 0.35, "ωB97M-V": 4.25}, {"member": "fluorinated monoclinic ZrO₂(-111), with 18.0 F per nm²", "note": "[Zr with 2 acnac] → [vacancy] + ZrF₂(acnac)₂. It starts from a rebuilt surface, 0.85 eV below the prepared one in r²SCAN+rVV10, in which the Zr atom has already come out onto the surface, 6.4 Å from its site, and has 6 F as neighbours. An O and an F have also traded sites 8 Å from that atom, which gives 0.2 eV of that gain. With 2 acnac, 1 of the surface's own O has changed site. That state's energy includes this, on which the methods can differ much. The whole face can rebuild to a lower form. Its own record lists a doubt.", "r²SCAN+rVV10": 3.99, "HSE06-D3(BJ)": 4.09, "rev-vdW-DF2": 3.24, "RPBE": 0.34, "ωB97M-V": 4.17}, {"member": "fluorinated rutile SnO₂(110), with 9.3 F per nm²", "note": "[Sn with 2 acnac] → [vacancy] + SnF₂(acnac)₂. With 2 acnac, 2 of the surface's own O have changed site. That state's energy includes this, on which the methods can differ much. With 2 acnac, the Sn atom has moved 2.2 Å from its site, and is already partly removed. By a learned potential, the surface with 2 acnac on its Sn atom and 2 F fewer is metastable by about 0.3 eV. Its own record lists a doubt.", "r²SCAN+rVV10": 4.92, "HSE06-D3(BJ)": 4.9, "rev-vdW-DF2": 4.01, "RPBE": 0.99}, {"member": "fluorinated wurtzite ZnO(10-10), with 11.9 F per nm²", "note": "[Zn with 2 acnac] → [vacancy] + Zn(acnac)₂. With 2 acnac, 1 of the surface's own O has changed site. That state's energy includes this, on which the methods can differ much. With 2 acnac, the Zn atom has moved 4.6 Å from its site, and is already partly removed. Around the vacancy, 1 of the surface's own O has changed site. That state's energy includes this, on which the methods can differ much. The whole face can rebuild to a lower form.", "r²SCAN+rVV10": 3.4, "HSE06-D3(BJ)": 3.07, "rev-vdW-DF2": 2.63, "ωB97M-V": 3.44}, {"member": "fluorinated α-Al₂O₃(0001), with 10.2 F per nm²", "note": "[Al with 2 acnac] → [vacancy] + AlF(acnac)₂. It starts from a rebuilt surface, 0.97 eV below the prepared one in r²SCAN+rVV10, in which the Al atom has moved 5.5 Å and has 3 F and 3 O as neighbours. With 2 acnac, 1 of the surface's own F has gone to a new site, and that state's energy includes this, on which the methods can differ much. Its own record lists a doubt.", "r²SCAN+rVV10": 5.7, "HSE06-D3(BJ)": 5.79, "rev-vdW-DF2": 5.13, "RPBE": 2.87, "ωB97M-V": 5.77}, {"member": "fluorinated α-Al₂O₃(0001), with 15.3 F per nm²", "note": "[Al with 2 acnac] → [vacancy] + AlF(acnac)₂. With 2 acnac, the Al atom has moved 3.0 Å from its site, and is already partly removed. Its own record lists a doubt.", "r²SCAN+rVV10": 2.3, "HSE06-D3(BJ)": 2.39, "rev-vdW-DF2": 1.99, "RPBE": 0.13, "ωB97M-V": 2.41}, {"member": "fluorinated β-Ga₂O₃(010), with 11.6 F per nm²", "note": "[Ga with 2 acnac] → [vacancy] + GaF(acnac)₂. By a learned potential, the surface with 2 acnac on its Ga atom and 2 F fewer is metastable by about 0.9 eV. In r²SCAN+rVV10 the vacancy can heal by 1.2 eV. The whole face can rebuild to a lower form.", "r²SCAN+rVV10": 5.44, "HSE06-D3(BJ)": 4.96, "rev-vdW-DF2": 4.39, "RPBE": 1.08, "ωB97M-V": 5.56}, {"member": "α-AlF₃(01-12) at its fivefold site", "note": "[Al with 2 acnac] → [vacancy] + AlF(acnac)₂. By a learned potential, the surface with 2 acnac on its Al atom and 2 F fewer is metastable by about 1.3 eV. In r²SCAN+rVV10 the vacancy can heal by 0.7 eV.", "r²SCAN+rVV10": 5.42, "HSE06-D3(BJ)": 4.81, "rev-vdW-DF2": 4.42, "RPBE": 0.91, "ωB97M-V": 5.42}, {"member": "α-AlF₃(01-12) at its sixfold site", "note": "[Al with 2 acnac] → [vacancy] + AlF(acnac)₂. By a learned potential, the surface with 2 acnac on its Al atom and 2 F fewer is metastable by about 0.7 eV. In r²SCAN+rVV10 the vacancy can heal by 0.8 eV.", "r²SCAN+rVV10": 5.94, "HSE06-D3(BJ)": 5.36, "rev-vdW-DF2": 4.91, "RPBE": 1.48, "ωB97M-V": 5.91}, {"member": "α-AlF₃(01-12) with one added AlF₃ unit", "note": "[Al with 2 acnac] → [vacancy] + AlF(acnac)₂.", "r²SCAN+rVV10": 4.01, "HSE06-D3(BJ)": 3.76, "rev-vdW-DF2": 3.42, "RPBE": 1.32, "ωB97M-V": 3.96}, {"member": "β-ZrF₄(100)", "note": "[Zr with 2 acnac] → [vacancy] + ZrF₂(acnac)₂. By a learned potential, the surface with 2 acnac on its Zr atom and 2 F fewer is metastable by about 0.3 eV. Its own record lists a doubt.", "r²SCAN+rVV10": 4.22, "HSE06-D3(BJ)": 3.9, "rev-vdW-DF2": 3.14, "RPBE": -0.45, "ωB97M-V": 4.32}, {"member": "β-ZrF₄(100) with one added ZrF₄ unit", "note": "[Zr with 2 acnac] → [vacancy] + ZrF₂(acnac)₂. It starts from a rebuilt surface, 0.06 eV below the prepared one in r²SCAN+rVV10, in which the Zr atom has 6 F as neighbours. HSE06-D3(BJ), rev-vdW-DF2 and above all RPBE put the prepared surface below the rebuilt one, which shifts their values wherever only one side is rebuilt. With 2 acnac, 1 of the surface's own F has gone to a new site, and that state's energy includes this, on which the methods can differ much.", "r²SCAN+rVV10": 3.27, "HSE06-D3(BJ)": 3.04, "rev-vdW-DF2": 2.59, "RPBE": 0.27, "ωB97M-V": 3.32}]}, {"quantity": "the energy of the whole removal from this site, in eV", "methods_and_checks": ["A model of a step in thermal atomic layer etching. Materials and reagents are varied systematically, so this pair needn't be a known or workable etch. Each value is the energy of its equation's right side less the left, so a large positive one is a very unfavourable step. What isn't in square brackets is a gas. Each gas is the one written molecule, though some would condense or form dimers, as those of Al and Ga do strongly. Plane-wave PAW DFT, with no zero-point terms. Learned potentials proposed the structures, r²SCAN+rVV10 converged them, and any other method is a single point on those. RPBE has no dispersion term, so can put a state that dispersion binds, as it does a large adsorbed molecule, far too high. This sort missed our check against the temperatures at which chlorosilanes and TiCl₄ begin to etch fluoride powders, which tests only an order. Over 17 cases, the energy of an atom's whole removal from one flat face in r²SCAN+rVV10 put 28 of 38 like pairs (74%) in the measured order, where the mark was 75% and chance gives 50%. Those cases rest on seven slabs, and no other ligand or sort of surface was tested. With two or more ligands on the atom, one search alone can miss a far lower form. "], "members": [{"member": "GaF₃(01-12) at its fivefold site", "note": "[surface] + 2 Hacnac → [vacancy] + GaF(acnac)₂ + 2 HF. In r²SCAN+rVV10 the vacancy can heal by 1.1 eV.", "r²SCAN+rVV10": 3.54, "HSE06-D3(BJ)": 3.05, "rev-vdW-DF2": 2.77, "RPBE": 1.77, "ωB97M-V": 3.33}, {"member": "HfF₄(100)", "note": "[surface] + 2 Hacnac → [vacancy] + HfF₂(acnac)₂ + 2 HF. Its own record lists a doubt.", "r²SCAN+rVV10": 3.39, "HSE06-D3(BJ)": 2.97, "rev-vdW-DF2": 2.64, "RPBE": 1.28, "ωB97M-V": 3.3}, {"member": "InF₃(01-12)", "note": "[surface] + 2 Hacnac → [vacancy] + InF(acnac)₂ + 2 HF. Its own record lists a doubt.", "r²SCAN+rVV10": 3.56, "HSE06-D3(BJ)": 3.11, "rev-vdW-DF2": 2.81, "RPBE": 1.88, "ωB97M-V": 3.33}, {"member": "LaF₃(0001)", "note": "[surface] + 2 Hacnac → [vacancy] + LaF(acnac)₂ + 2 HF.", "r²SCAN+rVV10": 6.5, "HSE06-D3(BJ)": 5.91, "rev-vdW-DF2": 5.61, "RPBE": 3.62, "ωB97M-V": 6.5}, {"member": "MgF₂(110)", "note": "[surface] + 2 Hacnac → [vacancy] + Mg(acnac)₂ + 2 HF. In r²SCAN+rVV10 the vacancy can heal by 1.0 eV.", "r²SCAN+rVV10": 5.24, "HSE06-D3(BJ)": 4.94, "rev-vdW-DF2": 4.68, "RPBE": 3.79, "ωB97M-V": 4.99}, {"member": "ScF₃(100) at its fivefold site", "note": "[surface] + 2 Hacnac → [vacancy] + ScF(acnac)₂ + 2 HF. In r²SCAN+rVV10 the vacancy can heal by 0.5 eV. Its own record lists a doubt.", "r²SCAN+rVV10": 4.38, "HSE06-D3(BJ)": 4.81, "rev-vdW-DF2": 4.3, "RPBE": 4.46, "ωB97M-V": 4.33}, {"member": "SnF₄(001)", "note": "[surface] + 2 Hacnac → [vacancy] + SnF₂(acnac)₂ + 2 HF.", "r²SCAN+rVV10": 3.46, "HSE06-D3(BJ)": 2.99, "rev-vdW-DF2": 2.42, "RPBE": 1.18, "ωB97M-V": 3.18}, {"member": "SrF₂(111)", "note": "[surface] + 2 Hacnac → [vacancy] + Sr(acnac)₂ + 2 HF.", "r²SCAN+rVV10": 6.74, "HSE06-D3(BJ)": 6.49, "rev-vdW-DF2": 6.29, "RPBE": 5.24, "ωB97M-V": 6.69}, {"member": "ZnF₂(110)", "note": "[surface] + 2 Hacnac → [vacancy] + Zn(acnac)₂ + 2 HF. In r²SCAN+rVV10 the vacancy can heal by 0.7 eV.", "r²SCAN+rVV10": 3.06, "HSE06-D3(BJ)": 2.63, "rev-vdW-DF2": 2.4, "RPBE": 1.46, "ωB97M-V": 2.89}, {"member": "fluorinated monoclinic HfO₂(-111), with 18.3 F per nm²", "note": "[surface] + 2 Hacnac → [vacancy] + HfF₂(acnac)₂ + 2 HF. It starts from a rebuilt surface, 1.19 eV below the prepared one in r²SCAN+rVV10, in which the Hf atom has already come out onto the surface, 6.3 Å from its site, and has 6 F as neighbours. An O and an F have also traded sites 8 Å from that atom, which gives 0.2 eV of that gain. The whole face can rebuild to a lower form. Its own record lists a doubt.", "r²SCAN+rVV10": 2.52, "HSE06-D3(BJ)": 2.33, "rev-vdW-DF2": 2.14, "RPBE": 1.5, "ωB97M-V": 2.48}, {"member": "fluorinated monoclinic ZrO₂(-111), with 18.0 F per nm²", "note": "[surface] + 2 Hacnac → [vacancy] + ZrF₂(acnac)₂ + 2 HF. It starts from a rebuilt surface, 0.85 eV below the prepared one in r²SCAN+rVV10, in which the Zr atom has already come out onto the surface, 6.4 Å from its site, and has 6 F as neighbours. An O and an F have also traded sites 8 Å from that atom, which gives 0.2 eV of that gain. The whole face can rebuild to a lower form. Its own record lists a doubt.", "r²SCAN+rVV10": 2.58, "HSE06-D3(BJ)": 2.36, "rev-vdW-DF2": 2.2, "RPBE": 1.52, "ωB97M-V": 2.51}, {"member": "fluorinated rutile SnO₂(110), with 9.3 F per nm²", "note": "[surface] + 2 Hacnac → [vacancy] + SnF₂(acnac)₂ + 2 HF. Its own record lists a doubt.", "r²SCAN+rVV10": 4.85, "HSE06-D3(BJ)": 4.68, "rev-vdW-DF2": 3.84, "RPBE": 2.39, "ωB97M-V": 4.87}, {"member": "fluorinated wurtzite ZnO(10-10), with 11.9 F per nm²", "note": "[surface] + 2 Hacnac → [vacancy] + Zn(acnac)₂ + 2 HF. Around the vacancy, 1 of the surface's own O has changed site. That state's energy includes this, on which the methods can differ much. The whole face can rebuild to a lower form.", "r²SCAN+rVV10": 1.79, "HSE06-D3(BJ)": 1.63, "rev-vdW-DF2": 1.52, "RPBE": 1.04, "ωB97M-V": 1.71}, {"member": "fluorinated α-Al₂O₃(0001), with 10.2 F per nm²", "note": "[surface] + 2 Hacnac → [vacancy] + AlF(acnac)₂ + 2 HF. It starts from a rebuilt surface, 0.97 eV below the prepared one in r²SCAN+rVV10, in which the Al atom has moved 5.5 Å and has 3 F and 3 O as neighbours. Its own record lists a doubt.", "r²SCAN+rVV10": 3.56, "HSE06-D3(BJ)": 3.38, "rev-vdW-DF2": 3.2, "RPBE": 2.56, "ωB97M-V": 3.4}, {"member": "fluorinated α-Al₂O₃(0001), with 15.3 F per nm²", "note": "[surface] + 2 Hacnac → [vacancy] + AlF(acnac)₂ + 2 HF. Its own record lists a doubt.", "r²SCAN+rVV10": 3.96, "HSE06-D3(BJ)": 3.7, "rev-vdW-DF2": 3.32, "RPBE": 2.14, "ωB97M-V": 3.77}, {"member": "fluorinated β-Ga₂O₃(010), with 11.6 F per nm²", "note": "[surface] + 2 Hacnac → [vacancy] + GaF(acnac)₂ + 2 HF. In r²SCAN+rVV10 the vacancy can heal by 1.2 eV. The whole face can rebuild to a lower form.", "r²SCAN+rVV10": 3.75, "HSE06-D3(BJ)": 3.17, "rev-vdW-DF2": 3.02, "RPBE": 1.7, "ωB97M-V": 3.68}, {"member": "α-AlF₃(01-12) at its fivefold site", "note": "[surface] + 2 Hacnac → [vacancy] + AlF(acnac)₂ + 2 HF. In r²SCAN+rVV10 the vacancy can heal by 0.7 eV.", "r²SCAN+rVV10": 4.79, "HSE06-D3(BJ)": 4.33, "rev-vdW-DF2": 4.07, "RPBE": 2.93, "ωB97M-V": 4.57}, {"member": "α-AlF₃(01-12) at its sixfold site", "note": "[surface] + 2 Hacnac → [vacancy] + AlF(acnac)₂ + 2 HF. In r²SCAN+rVV10 the vacancy can heal by 0.8 eV.", "r²SCAN+rVV10": 4.86, "HSE06-D3(BJ)": 4.39, "rev-vdW-DF2": 4.12, "RPBE": 3.02, "ωB97M-V": 4.63}, {"member": "α-AlF₃(01-12) with one added AlF₃ unit", "note": "[surface] + 2 Hacnac → [vacancy] + AlF(acnac)₂ + 2 HF.", "r²SCAN+rVV10": 2.61, "HSE06-D3(BJ)": 2.29, "rev-vdW-DF2": 2.16, "RPBE": 1.51, "ωB97M-V": 2.42}, {"member": "β-ZrF₄(100)", "note": "[surface] + 2 Hacnac → [vacancy] + ZrF₂(acnac)₂ + 2 HF. Its own record lists a doubt.", "r²SCAN+rVV10": 3.37, "HSE06-D3(BJ)": 3.0, "rev-vdW-DF2": 2.67, "RPBE": 1.28, "ωB97M-V": 3.3}, {"member": "β-ZrF₄(100) with one added ZrF₄ unit", "note": "[surface] + 2 Hacnac → [vacancy] + ZrF₂(acnac)₂ + 2 HF. It starts from a rebuilt surface, 0.06 eV below the prepared one in r²SCAN+rVV10, in which the Zr atom has 6 F as neighbours. HSE06-D3(BJ), rev-vdW-DF2 and above all RPBE put the prepared surface below the rebuilt one, which shifts their values wherever only one side is rebuilt.", "r²SCAN+rVV10": 2.02, "HSE06-D3(BJ)": 1.44, "rev-vdW-DF2": 1.31, "ωB97M-V": 1.92}]}, {"quantity": "the energy of the whole removal from the bulk crystal, in eV", "methods_and_checks": ["A model of a step in thermal atomic layer etching. Materials and reagents are varied systematically, so this pair needn't be a known or workable etch. Each value is the energy of its equation's right side less the left, so a large positive one is a very unfavourable step. What isn't in square brackets is a gas. Each gas is the one written molecule, though some would condense or form dimers, as those of Al and Ga do strongly. Plane-wave PAW DFT, with no zero-point terms. Learned potentials proposed the structures, r²SCAN+rVV10 converged them, and any other method is a single point on those. RPBE has no dispersion term, so can put a state that dispersion binds, as it does a large adsorbed molecule, far too high. This sort missed our check against the temperatures at which chlorosilanes and TiCl₄ begin to etch fluoride powders, which tests only an order. Over 17 cases, the energy of an atom's whole removal from one flat face in r²SCAN+rVV10 put 28 of 38 like pairs (74%) in the measured order, where the mark was 75% and chance gives 50%. Those cases rest on seven slabs, and no other ligand or sort of surface was tested. With two or more ligands on the atom, one search alone can miss a far lower form. "], "members": [{"member": "GaF₃(01-12) at its fivefold site", "note": "[Ga's share of the crystal] + 2 Hacnac → GaF(acnac)₂ + 2 HF. It doesn't depend on the face.", "r²SCAN+rVV10": 1.71, "HSE06-D3(BJ)": 1.35, "rev-vdW-DF2": 1.25, "RPBE": 0.63, "ωB97M-V": 1.53}, {"member": "HfF₄(100)", "note": "[Hf's share of the crystal] + 2 Hacnac → HfF₂(acnac)₂ + 2 HF. It doesn't depend on the face. Its own record lists a doubt.", "r²SCAN+rVV10": 2.47, "HSE06-D3(BJ)": 2.12, "rev-vdW-DF2": 1.93, "RPBE": 0.96, "ωB97M-V": 2.39}, {"member": "InF₃(01-12)", "note": "[In's share of the crystal] + 2 Hacnac → InF(acnac)₂ + 2 HF. It doesn't depend on the face. Its own record lists a doubt.", "r²SCAN+rVV10": 2.37, "HSE06-D3(BJ)": 2.03, "rev-vdW-DF2": 1.9, "RPBE": 1.33, "ωB97M-V": 2.16}, {"member": "LaF₃(0001)", "note": "[La's share of the crystal] + 2 Hacnac → LaF(acnac)₂ + 2 HF. It doesn't depend on the face.", "r²SCAN+rVV10": 4.76, "HSE06-D3(BJ)": 4.44, "rev-vdW-DF2": 4.22, "RPBE": 2.95, "ωB97M-V": 4.73}, {"member": "MgF₂(110)", "note": "[Mg's share of the crystal] + 2 Hacnac → Mg(acnac)₂ + 2 HF. It doesn't depend on the face.", "r²SCAN+rVV10": 3.41, "HSE06-D3(BJ)": 3.22, "rev-vdW-DF2": 3.07, "RPBE": 2.45, "ωB97M-V": 3.22}, {"member": "ScF₃(100) at its fivefold site", "note": "[Sc's share of the crystal] + 2 Hacnac → ScF(acnac)₂ + 2 HF. It doesn't depend on the face. Its own record lists a doubt.", "r²SCAN+rVV10": 3.11, "HSE06-D3(BJ)": 2.98, "rev-vdW-DF2": 2.79, "RPBE": 2.37, "ωB97M-V": 3.03}, {"member": "SnF₄(001)", "note": "[Sn's share of the crystal] + 2 Hacnac → SnF₂(acnac)₂ + 2 HF. It doesn't depend on the face.", "r²SCAN+rVV10": 1.03, "HSE06-D3(BJ)": 0.69, "rev-vdW-DF2": 0.61, "RPBE": 0.01, "ωB97M-V": 0.84}, {"member": "SrF₂(111)", "note": "[Sr's share of the crystal] + 2 Hacnac → Sr(acnac)₂ + 2 HF. It doesn't depend on the face.", "r²SCAN+rVV10": 4.58, "HSE06-D3(BJ)": 4.42, "rev-vdW-DF2": 4.27, "RPBE": 3.48, "ωB97M-V": 4.45}, {"member": "ZnF₂(110)", "note": "[Zn's share of the crystal] + 2 Hacnac → Zn(acnac)₂ + 2 HF. It doesn't depend on the face.", "r²SCAN+rVV10": 1.88, "HSE06-D3(BJ)": 1.62, "rev-vdW-DF2": 1.48, "RPBE": 0.91, "ωB97M-V": 1.76}, {"member": "α-AlF₃(01-12) at its fivefold site", "note": "[Al's share of the crystal] + 2 Hacnac → AlF(acnac)₂ + 2 HF. It doesn't depend on the face.", "r²SCAN+rVV10": 2.53, "HSE06-D3(BJ)": 2.23, "rev-vdW-DF2": 2.14, "RPBE": 1.51, "ωB97M-V": 2.36}, {"member": "α-AlF₃(01-12) at its sixfold site", "note": "[Al's share of the crystal] + 2 Hacnac → AlF(acnac)₂ + 2 HF. It doesn't depend on the face.", "r²SCAN+rVV10": 2.53, "HSE06-D3(BJ)": 2.23, "rev-vdW-DF2": 2.14, "RPBE": 1.51, "ωB97M-V": 2.36}, {"member": "α-AlF₃(01-12) with one added AlF₃ unit", "note": "[Al's share of the crystal] + 2 Hacnac → AlF(acnac)₂ + 2 HF. It doesn't depend on the face.", "r²SCAN+rVV10": 2.53, "HSE06-D3(BJ)": 2.23, "rev-vdW-DF2": 2.14, "RPBE": 1.51, "ωB97M-V": 2.36}, {"member": "β-ZrF₄(100)", "note": "[Zr's share of the crystal] + 2 Hacnac → ZrF₂(acnac)₂ + 2 HF. It doesn't depend on the face. Its own record lists a doubt.", "r²SCAN+rVV10": 2.51, "HSE06-D3(BJ)": 2.19, "rev-vdW-DF2": 1.99, "RPBE": 1.01, "ωB97M-V": 2.43}, {"member": "β-ZrF₄(100) with one added ZrF₄ unit", "note": "[Zr's share of the crystal] + 2 Hacnac → ZrF₂(acnac)₂ + 2 HF. It doesn't depend on the face.", "r²SCAN+rVV10": 2.51, "HSE06-D3(BJ)": 2.19, "rev-vdW-DF2": 1.99, "RPBE": 1.01, "ωB97M-V": 2.43}], "agreement": {"margin": 0.03, "all methods but RPBE": {"on_each_member's_sign": {"agree": 14, "disagree": 0}, "on_each_pair's_order": {"agree": 76, "disagree": 7, "too_close_to_tell": 8}}, "all methods": {"on_each_member's_sign": {"agree": 13, "disagree": 0, "too_close_to_tell": 1}, "on_each_pair's_order": {"agree": 74, "disagree": 10, "too_close_to_tell": 7}}, "HSE06-D3(BJ) against r²SCAN+rVV10": {"on_each_member's_sign": {"agree": 14, "disagree": 0}, "on_each_pair's_order": {"agree": 80, "disagree": 0, "too_close_to_tell": 11}, "mean_difference": -0.285, "mean_absolute_difference_as_percent_of_the_mean_size": 10.5, "mean_absolute_difference_in_changes_between_members_as_percent_of_their_mean_size": 7.2}, "rev-vdW-DF2 against r²SCAN+rVV10": {"on_each_member's_sign": {"agree": 14, "disagree": 0}, "on_each_pair's_order": {"agree": 79, "disagree": 1, "too_close_to_tell": 11}, "mean_difference": -0.429, "mean_absolute_difference_as_percent_of_the_mean_size": 15.8, "mean_absolute_difference_in_changes_between_members_as_percent_of_their_mean_size": 8.6}, "ωB97M-V against r²SCAN+rVV10": {"on_each_member's_sign": {"agree": 14, "disagree": 0}, "on_each_pair's_order": {"agree": 78, "disagree": 0, "too_close_to_tell": 13}, "mean_difference": -0.134, "mean_absolute_difference_as_percent_of_the_mean_size": 5.0, "mean_absolute_difference_in_changes_between_members_as_percent_of_their_mean_size": 5.9}, "RPBE against r²SCAN+rVV10": {"on_each_member's_sign": {"agree": 13, "disagree": 0, "too_close_to_tell": 1}, "on_each_pair's_order": {"agree": 77, "disagree": 4, "too_close_to_tell": 10}, "mean_difference": -1.16, "mean_absolute_difference_as_percent_of_the_mean_size": 42.9, "mean_absolute_difference_in_changes_between_members_as_percent_of_their_mean_size": 28.9}}}]}